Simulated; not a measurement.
{"formula": "RbNbBr3Cl3", "space_group": "R3m", "property": "effective masses", "method": {"name": "r²SCAN+rVV10 without spin–orbit coupling or phonons, as the bare bands' conductivity masses, averaged over each edge's carriers at 300 K", "program": "The DFT code and BoltzTraP2 26.3.1", "known_error": "In our tests against HSE06 with spin–orbit coupling, r²SCAN's mean masses were 8% off for the electrons of 12 semiconductors and 13% off for the holes of nine, which were mostly too light."}, "notes": ["A carrier's mass is the harmonic mean over directions.", "The distance to the next band is the least at one k-point, among the states within 0.1 eV of the edge.", "Spin–orbit coupling splits a degenerate valence top, and can make the holes' density-of-states mass lighter.", "Coordinates of k are in the reciprocal axes of the conventional cell.", "The remaining notes are on the crystal's structure and ground state.", "The gap of a halide in r²SCAN+rVV10 is typically 25 to 35% too narrow, by our tests."], "caution": "Some of these results are doubtful; see the notes after them.", "values": {"electron_mass_mₑ": 1.8, "electron_masses_by_direction_mₑ": {"in the ab plane": 1.8, "along c": 1.7}, "electron_density_of_states_mass_mₑ": 6.4, "effective_density_of_conduction_states_at_300_K_per_cm3": 4.1e+20, "conduction_bottom_at": "zone-boundary point k = (0, 0.5, 1)", "distance_to_the_next_conduction_band_eV": 0.0, "hole_mass_mₑ": 1.7, "hole_masses_by_direction_mₑ": {"in the ab plane": 1.4, "along c": 2.4}, "hole_density_of_states_mass_mₑ": 3.6, "effective_density_of_valence_states_at_300_K_per_cm3": 1.7e+20, "valence_top_at": "Γ", "distance_to_the_next_valence_band_eV": 0.0}, "structure": {"cell": {"a": 7.269, "c": 17.283}, "sites": [["Rb", "3a", 0, 0, 0], ["Nb", "3a", 0, 0, 0.2528], ["Br", "9b", 0.1633, 0.8367, 0.3374], ["Cl", "9b", 0.1792, 0.8208, 0.8409]], "relaxed_in": "r²SCAN+rVV10", "starting_structure": "a calculated one, made by putting other elements into a structure from the Materials Project or the Crystallography Open Database and relaxing it with the learned potential PET-OMat"}, "ground_state": {"method": "r²SCAN+rVV10", "program": "dft", "energy_above_hull_meV_per_atom": 33, "magnetic_order": "none"}, "notes_on_the_results": {"notes": ["Two bands meet at the valence top, to within 5 meV.", "With spin–orbit coupling the conduction bottom is at Γ, so the electrons' masses may differ from these."]}, "run_times": {"this_property": ["r²SCAN+rVV10 single point with band energies (8 atoms, 50 k-points, bands at 32 k-points): 10 s on 4 vCPUs (AMD EPYC).", "r²SCAN+rVV10 single point with band energies, 4 runs (8 atoms, 50 k-points): from 12 s (bands at 252 k-points) to 22 s (bands at 320 k-points) on 16 vCPUs (AMD EPYC), summing to 66 s.", "BoltzTraP2, band interpolation and Boltzmann transport (8 atoms, 6 bands, 441 irreducible k-points): 4 s on 4 vCPUs (Intel Xeon).", "Together these used 19 vCPU-minutes."]}}